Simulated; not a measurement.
{"formula": "In6GeBr8", "space_group": "R-3", "property": "orbital make-up of the electronic states", "method": {"name": "r²SCAN+rVV10, with Löwdin's projections of the states", "program": "our DFT code", "known_error": "In our tests on 61 crystals, our DFT code and VASP agreed within 0.05 eV on a centre and 1 point on a share nine times in ten, but another choice of orbitals often changes a share by 10 to 60% of itself, and typically moves a centre by 0.1 eV, or by 0.3 for an early metal's d and 0.7 for a metal's p."}, "notes": ["Our DFT code projects the states on free atoms' orbitals, made orthogonal by Löwdin's method, and our own script averages over energy, so counts and shares are approximate.", "A shell's centre is the mean energy of the middle 80% of its filled states, over all its element's atoms, and its marks are the means around their 10% and 90% points. Its count includes its share of the bonds, so a formally empty shell has one too.", "Energies are from the valence-band top, and states are counted down to −17 eV. A shell may have gaps between its marks, so its centre is a mean and needn't be a level. Weight in a distant band can pull a mark far out, and the centre too.", "The shares of the highest filled and the lowest empty state are means over any states that are degenerate with them. Those within 0.3 eV can differ, since a flatter band nearby can outweigh that state.", "The rest of the states lies in shells that aren't named, such as most elements' outer s, or in no orbital, as between the atoms.", "These states are calculated without spin–orbit coupling, which would split Br 4p and In 5p.", "The remaining notes are on the crystal's structure and ground state.", "The gap of a halide in r²SCAN+rVV10 is typically 25 to 35% too narrow, by our tests."], "caution": "The crystal's structure or ground state is in some doubt; see the notes after the results.", "values": {"filled_shells": {"In 5s": {"electrons_per_atom": 1.9, "centre_eV": -2.53, "lower_mark_eV": -5.0, "upper_mark_eV": -0.3}, "In 5p": {"electrons_per_atom": 0.9, "centre_eV": null, "lower_mark_eV": null, "upper_mark_eV": -0.8}, "Ge 4s": {"electrons_per_atom": 1.9, "centre_eV": -6.4, "lower_mark_eV": -9.0, "upper_mark_eV": -0.6}, "Ge 4p": {"electrons_per_atom": 1.7, "centre_eV": null, "lower_mark_eV": null, "upper_mark_eV": -2.0}, "Br 4p": {"electrons_per_atom": 5.3, "centre_eV": -2.55, "lower_mark_eV": -4.4, "upper_mark_eV": -0.9}}, "shares_within_0.3_eV_of_the_valence_band_top_percent": {"Br 4p": 48, "In 5s": 38, "In 5p": 7, "Ge 4s": 5, "Ge 4p": 1, "the rest": 1}, "shares_within_0.3_eV_of_the_conduction_band_bottom_percent": {"In 5p": 64, "Ge 4p": 15, "Br 4p": 8, "In 5s": 2, "the rest": 11}, "shares_of_the_highest_filled_state_percent": {"Br 4p": 49, "In 5s": 39, "Ge 4s": 8, "In 5p": 3, "the rest": 1}, "shares_of_the_lowest_empty_state_percent": {"In 5p": 67, "Ge 4p": 15, "Br 4p": 6, "In 5s": 1, "the rest": 12}}, "structure": {"cell": {"a": 9.746, "c": 18.346}, "sites": [["In", "18f", 0.0147, 0.3975, 0.9206], ["Ge", "3a", 0, 0, 0], ["Br", "6c", 0, 0, 0.3012], ["Br", "18f", -0.0121, 0.2291, 0.0861]], "relaxed_in": "r²SCAN+rVV10", "starting_structure": "a calculated one from the Alexandria database"}, "ground_state": {"method": "r²SCAN+rVV10", "program": "our DFT code", "energy_above_hull_meV_per_atom": 101, "magnetic_order": "none"}, "notes_on_the_results": {"notes": ["Part of In 5p lies far down, among the s bands, which pull its lower mark down to −14.8 eV, and can pull its centre too, which comes out at −4.25 eV, so neither is given as a value.", "Part of Ge 4p lies far down, among the s bands, which pull its lower mark down to −13.9 eV, and can pull its centre too, which comes out at −4.72 eV, so neither is given as a value.", "The remaining notes are on the crystal's structure and ground state.", "The crystal's relaxation moved far from the starting structure."]}, "run_times": {"this_property": ["Our DFT code, r²SCAN+rVV10 single point with density of states (15 atoms, 4×4×4 k-mesh, 8×8×8 k-mesh for the density of states): 75 s on 16 vCPUs (Intel Xeon)."]}}